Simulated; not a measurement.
{"formula": "Nb5Pd4Si4", "space_group": "I4/m", "property": "electric field gradients and quadrupole couplings", "method": {"name": "r²SCAN", "program": "our DFT code", "known_error": "In our tests on 74 crystals, 83 quadrupole couplings of various elements lay typically 10% from the measured ones, and within 25% four times in five, though small ones can be far off."}, "notes": ["The gradients are for atoms at rest. Vzz is the tensor's principal value of largest size. A coupling is the size of eQVzz/h, for the isotope's tabulated quadrupole moment Q (Stone, IAEA, INDC(NDS)-0833, 2021). A site's number counts its element's sites in the structure's order.", "The gradient at Pd is what is left of large parts that cancel. In our repeats of gradients over 0.3 × 10²¹ V/m² that passed our other checks, our DFT code's and VASP's sizes differed by over a quarter at 3 of 36 sites of Pd and 12 of 55 of Pt."], "caution": "Some of these results are doubtful; see the notes after them.", "structure": {"cell": {"a": 10.492, "c": 3.647}, "sites": [["Nb", "2a", 0, 0, 0], ["Nb", "8h", 0.3075, 0.3753, 0], ["Pd", "8h", 0.1137, 0.5895, 0], ["Si", "8h", 0.0598, 0.2463, 0]], "relaxed_in": "r²SCAN", "starting_structure": "a guess, made by putting other elements into another crystal's structure, and relaxing or resizing it with learned potentials"}, "values": {"sites": {"Nb1": {"Vzz_1e21_V_per_m2": 3.46, "asymmetry": 0.0, "Vzz_axis": "along c", "isotope": "93Nb", "quadrupole_coupling_size_MHz": 26.7, "highest_NQR_line_MHz": 4.46}, "Nb2": {"Vzz_1e21_V_per_m2": -0.37, "asymmetry": 0.2, "Vzz_axis": "at right angles to c (towards a neighbouring Si)", "isotope": "93Nb", "quadrupole_coupling_size_MHz": 2.9, "highest_NQR_line_MHz": 0.482}, "Pd": {"Vzz_1e21_V_per_m2": -2.69, "asymmetry": 0.03, "isotope": "105Pd", "quadrupole_coupling_size_MHz": 42.9, "highest_NQR_line_MHz": 12.9}, "Si": {"Vzz_1e21_V_per_m2": 0.55, "asymmetry": 0.31}}}, "ground_state": {"method": "r²SCAN", "program": "our DFT code", "energy_above_hull_meV_per_atom": 20, "magnetic_order": "none"}, "notes_on_the_results": {"notes": ["By Löwdin's projections, Nb1's d orbitals hold 4.29 electrons, and dxy + dx²−y² − (dxz + dyz)/2 − dz² is +0.08, with z along the axis of Vzz; Nb2's d orbitals hold 4.35 electrons, and dxy + dx²−y² − (dxz + dyz)/2 − dz² is +0.02, with z along the axis of Vzz. These counts move charge from anions to cations, so they compare only between sites with like neighbours, and to about 0.03 electron. A positive imbalance makes Vzz more positive, but uneven p orbitals, which aren't counted, often outweigh it.", "At Pd and Si, a coarser mesh of k-points may change the gradient by up to a quarter, or by 0.04 × 10²¹ V/m² where it is small."]}, "run_times": {"this_property": ["Our DFT code, r²SCAN single point with electric field gradients, 2 runs (13 atoms): 10 s (648 k-points) and 15 s (1,029 k-points) on 16 vCPUs (AMD EPYC).", "Our DFT code, r²SCAN single point (13 atoms, 648 k-points): 16 s on 16 vCPUs (AMD EPYC).", "Together these used 11 vCPU-minutes."]}}